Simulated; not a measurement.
{"title": "Diffusion of W through Ti₂AlN, by Al vacancies", "series": ["Guests in Ti₂AlN, on the Al site", "W in conducting nitrides, on a metal's site"], "method": "Plane-wave PAW DFT in our DFT code, in a neutral periodic cell of the ideal crystal, of fixed size, at 0 K, with no zero-point energy or spin–orbit coupling. The learned potential PET-OMat-S 1.0 proposed starting structures, and gives none of the values. r²SCAN relaxed them with quicker settings: a 2×2×2 k-mesh, a smearing of 0.2 eV, coarser grids, larger cores for a host's late metals, and plane waves that fade out around 390 eV. r²SCAN's energies are single points at those structures, on a 6×6×5 mesh (interpolated from a coarser one) with that cutoff at 510 eV and a search for lower electronic and magnetic states, and are extrapolated from a smearing of 0.1 eV to none. PBEsol, RPBE and optB86b-vdW gave single points on the coarse mesh, with spin only where r²SCAN has moments and with those structures stretched to each one's own lattice, and take r²SCAN's correction for the mesh. ", "search": "The potential found 11 forms and tried 42 paths between them. r²SCAN then made 11 relaxations, screened the saddles that could matter by single points, and made 3 climbing-image elastic bands, from bent starts. No saddle's vibrations were calculated. The search allows one vacancy, within 5.9 Å of the guest, and at most one host atom on a wrong site, so it leaves out clusters of vacancies. This is diffusion through the perfect lattice, while in a real film grain boundaries are often much faster.", "definitions": "The migration barrier is the highest saddle of the lowest path found on which the guest can travel without end, over the defect's lowest form. The pair has to travel as a whole, so the vacancy must also get round the guest, or leave it and come back. A binding energy is positive where the two attract. The activation energies are the highest saddle over the lone guest on its site, with and without the cost of making the vacancy, and hold at low temperature while few guests are paired. But where a vacancy costs less than the binding energy, most guests on these sites are paired in equilibrium, so the one with equilibrium vacancies counts from the pair, and equals the migration barrier. Clusters aren't allowed for. A guest that prefers another sort of site has to pay that difference too. A removed host atom joins its own pure element (hexagonal close-packed Ti; face-centred cubic Al; N₂ gas), so energies for different sites aren't for one equilibrium. A relaxation volume is by how much the defect would swell the crystal at a fixed shape (which the bulk modulus also assumes), and directions are on the conventional cell's three axes.", "known_errors": "Against measurements, the main method's activation energies with equilibrium vacancies, taken at a pure element's chemical potential or midway between the two and not at these records' narrower limits, were 51% off on average (2.25 eV, and at worst 101% too high, for Mo in MoSi₂) for 10 cases in TiC, ZrC, NbC, NiAl, MoSi₂, TiSi₂, CoSi₂ and TiN, and 9 were too high. That misses our mark for the values. The other functionals erred alike. The cell's size and the search's limits explain a part. The rest, which wasn't tested, is probably that real samples are off stoichiometry, and diffuse by clusters of defects or along boundaries. So diffusion in a real film may be many decades faster. The barrier wasn't checked apart from the other terms. In tests, a final mesh 1.6 times as dense moved 9 barriers by 0.01 eV on average (0.4% of their size, and 0.03 eV at most), and 21 vacancies' formation energies by 0.03 eV on average (1.4% of their size, and 0.13 eV at most). Cells of twice the size moved 14 barriers by 0.09 eV on average (3.0% of their size, and 0.39 eV at most), and 12 vacancies' formation energies by 0.07 eV on average (2.3% of their size, and 0.29 eV at most). VASP in our DFT code's place moved 7 barriers by 0.01 eV on average (0.3% of their size, and 0.02 eV at most), and 4 vacancies' formation energies by 0.01 eV on average (0.3% of their size, and 0.02 eV at most). The search can miss a lower path or form. Of 53 routes that a test searched again, twice as hard and with other potentials, 4 ended with a saddle or a resting form over 0.1 eV lower, and 2 with one that much higher, by up to 23% of the barrier. Binding energies are less sure in proportion. The denser mesh moved 7 of them by 0.03 eV on average (9% of their size, and 0.06 eV at most), and the larger cells moved 10 by 0.04 eV (10%, and 0.14 eV at most).", "host": {"name": "Ti₂AlN", "structure": "layered MAX phase", "space_group": "P6_3/mmc (194)", "r²SCAN lattice constants, Å": [2.977, 2.977, 13.621], "r²SCAN bulk modulus, GPa": 167, "supercell": "128 sites, at least 11.91 Å from their images", "formation energy, eV per atom": {"r²SCAN": -1.3, "PBEsol": -1.29, "RPBE": -1.07, "optB86b-vdW": -1.28}, "r²SCAN mean Bader charges, e": {"Ti": 1.36, "Al": -0.84, "N": -1.88}}, "values": {"migration barrier, eV": {"r²SCAN": 1.24, "PBEsol": 1.04, "RPBE": 1.02, "optB86b-vdW": 1.0}, "vacancy's formation energy, eV": {"against pure Al": {"r²SCAN": 3.27, "PBEsol": 3.17, "RPBE": 2.94, "optB86b-vdW": 3.13}}, "activation energy with equilibrium vacancies, eV": {"against pure Al": {"r²SCAN": 4.46, "PBEsol": 4.19, "RPBE": 3.94, "optB86b-vdW": 4.11}}, "binding energy of the lowest pair, eV": {"r²SCAN": 0.05, "PBEsol": 0.01, "RPBE": 0.02, "optB86b-vdW": 0.02}, "activation energy at a fixed concentration of vacancies, eV": {"r²SCAN": 1.18, "PBEsol": 1.03, "RPBE": 1.0, "optB86b-vdW": 0.98}, "r²SCAN binding energy of a pair 5.16 Å apart, eV": 0.05, "the path's highest hop that moves the guest": {"in which": "the guest moves 3.1 Å", "its top over the lowest pair, eV": {"r²SCAN": 1.24, "PBEsol": 1.04, "RPBE": 1.02, "optB86b-vdW": 1.0}}, "directions": "That barrier is for travel within the (0 0 1) plane or any equivalent. No way in all three dimensions was established. A vacancy that goes further than 5.9 Å from the guest wasn't tried, and might open more directions at that barrier.", "agreement": "r²SCAN, PBEsol, RPBE and optB86b-vdW put the migration barrier from 1.00 to 1.24 eV, a spread of 19% of r²SCAN's value."}, "rates": {"about": "Each is log₁₀ of a rate in s⁻¹, as ν exp(−E/kT) with that functional's energy. ν is 1.8 THz, the frequency in a sine-shaped well of the limiting hop's r²SCAN height, length and mass. That leaves out the entropy and the number of equivalent hops, which can add two or more decades, and an error of 0.1 eV is 0.75 decades at 400 °C.", "one pair's passages over the highest saddle": {"100 °C": {"r²SCAN": -4.4, "PBEsol": -1.8, "RPBE": -1.5, "optB86b-vdW": -1.2}, "400 °C": {"r²SCAN": 3.0, "PBEsol": 4.5, "RPBE": 4.7, "optB86b-vdW": 4.8}, "800 °C": {"r²SCAN": 6.5, "PBEsol": 7.4, "RPBE": 7.5, "optB86b-vdW": 7.6}}}, "the lowest form, in r²SCAN": {"form": "The guest is on a site of Al, 0.02 Å from its centre. Empty site: Al (5.2 Å from the guest).", "guest's nearest atoms' distances, Å": {"Ti": [2.8, 2.8, 2.8, 2.8, 2.81, 2.81], "Al": [2.92, 2.92, 2.93, 2.93, 2.96, 2.96]}, "guest's Bader charge, e": -2.2, "guest's Bader volume, Å³": 28.8, "guest's moment, μB": -0.01, "relaxation volume, Å³": -0.6, "atoms around the guest (x y z from it, Å)": "Ti 1.45 -0.86 2.24; Ti -0.02 1.69 2.24; Ti 1.45 -0.86 -2.24; Ti -0.02 1.69 -2.24; Ti -1.48 -0.86 2.23; Ti -1.48 -0.86 -2.23; Al 2.92 -0.03 0.00; Al 1.44 2.54 0.00; Al 1.46 -2.54 0.00; Al -1.47 2.53 0.00; Al -2.96 -0.05 0.00; Al -1.52 -2.54 0.00"}, "the highest saddle, in r²SCAN": {"on a hop in which": "the guest moves 3.1 Å", "guest's nearest atoms' distances, Å": {"Al": [2.57, 2.76], "Ti": [2.57, 2.57, 2.98, 2.98, 2.98, 2.98]}, "guest's Bader charge, e": -2.17, "guest's Bader volume, Å³": 33.5, "guest's moment, μB": 0.0, "relaxation volume, Å³": -0.8, "atoms around the guest (x y z from it, Å)": "Al 2.22 -1.28 0.00; Ti -1.02 0.59 -2.29; Ti -1.02 0.59 2.29; Al -2.39 1.38 0.00; Ti 0.50 -1.95 -2.19; Ti 0.50 -1.95 2.19; Ti 1.94 0.54 -2.20; Ti 1.94 0.54 2.20; N 0.49 -0.28 3.45; N 0.49 -0.28 -3.45"}, "path": {"about": "Energies here are r²SCAN's with the quicker settings, over form A, which is the lowest with the final ones. These hops can be repeated without end, and each round advances the guest by 2.58 Å along [1 2 0] on average.", "forms": {"A": {"energy, eV": 0.0, "form": "The guest is on a site of Al, 0.02 Å from its centre. Empty site: Al (5.2 Å from the guest)."}, "B": {"energy, eV": 0.06, "form": "The guest is on a site of Al, 0.07 Å from its centre. Empty site: Al (3.0 Å from the guest)."}}, "hops": [{"from": "A", "to": "B", "in which": "an atom of Al moves 2.93 Å", "top, eV": 0.94}, {"from": "B", "to": "B", "in which": "the guest moves 3.1 Å", "top, eV": 1.26}, {"from": "B", "to": "B", "in which": "an atom of Al moves 2.84 Å", "top, eV": 0.75}, {"from": "B", "to": "A", "in which": "an atom of Al moves 2.93 Å", "top, eV": 0.94}]}, "run_times": ["r²SCAN relaxation of the perfect supercell, in our DFT code (128 atoms): 70 s on 16 vCPUs (AMD EPYC).", "r²SCAN single points at the full cutoff, on the fine mesh with a search for lower electronic states, and on the coarse mesh, in our DFT code, 6 runs (127 to 128 atoms): 373 to 1,500 s each on 32 vCPUs (AMD EPYC, Intel Xeon).", "single points in PBEsol, RPBE, optB86b-vdW, in our DFT code, 4 runs (127 to 128 atoms): 147 to 3,413 s each on 8 vCPUs (AMD EPYC, Intel Xeon).", "relaxations of a reference crystal or molecule in each functional, in our DFT code, 10 runs (1 to 8 atoms): 4 to 39 s each on 8 vCPUs (AMD EPYC).", "a search for forms and paths with the learned potential PET-OMat-S 1.0, which only proposes structures (127 atoms): 635 s on 8 vCPUs (AMD EPYC).", "a stretch of the search for the lowest path, which is many r²SCAN relaxations and elastic bands, in our DFT code, 4 runs (127 atoms): 4 to 4,509 s each on 16 vCPUs (AMD EPYC, Intel Xeon).", "single points in HSE06, in our DFT code (127 atoms): 143 s on one H200.", "a search for single sites' forms with the learned potential PET-OMat-S 1.0, which only proposes structures, 2 runs (127 to 128 atoms): 68 to 326 s each on 4 vCPUs (AMD EPYC).", "r²SCAN relaxations of one site, in our DFT code, 2 runs (127 to 128 atoms): 142 to 402 s each on 8 vCPUs (AMD EPYC, Intel Xeon)."]}